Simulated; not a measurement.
{"formula": "C19H16O2", "space_group": "P2_1", "property": "relaxed structure and formation energy", "method": {"name": "r²SCAN+rVV10", "program": "dft", "known_error": "On molecular and organic crystals with hydrogen in our tests, none with a Hubbard U, it put 14 formation energies 0.1 eV per atom below their measured enthalpies, and made volumes 5% too small, on average. Its competing phases and elements may have used any of our builds. Put on one zero, their energies agreed within 0.13 meV per atom in nine of ten, but about one magnetic run in fifty ended in another state."}, "notes": ["The hull is built from a list of measured and predicted phases of these elements, in the same method. Most of those were relaxed by a learned potential and then loosely by DFT, which in a few left the potential's cell as it was.", "The formation energy leaves out zero-point energy, which matters with so much hydrogen.", "The cohesive energy is relative to free atoms, and not to free molecules.", "An organic compound can lie far above the hull and still keep, since its bonds change only over high barriers.", "The groups are judged by their atoms' distances, and leave out bonds to metals.", "A label such as C1 counts that element's sites, in the structure's order.", "The formation energy is relative to graphite, H₂ molecules and O₂ molecules.", "Our list of phases has no other structure of this formula, so none was compared.", "In a crystal of molecules, the gap in r²SCAN+rVV10 was typically 35 to 45% narrower than by G₀W₀ in our tests."], "structure": {"cell": {"a": 6.2, "b": 7.681, "c": 14.802, "beta": 100.18}, "sites": [["C", "2a", 0.0061, 0, 0.2047], ["C", "2a", 0.0368, 0.8336, 0.1609], ["C", "2a", 0.056, 0.8166, 0.7119], ["C", "2a", 0.0605, 0.131, 0.9526], ["C", "2a", 0.1412, 0.8431, 0.4711], ["C", "2a", 0.1472, 0.7709, 0.3854], ["C", "2a", 0.1552, 0.2554, 0.2884], ["C", "2a", 0.1629, 0.5786, 0.1032], ["C", "2a", 0.1861, 0.0986, 0.2461], ["C", "2a", 0.1867, 0.703, 0.1831], ["C", "2a", 0.2058, 0.5638, 0.7967], ["C", "2a", 0.2362, 0.7214, 0.7549], ["C", "2a", 0.2457, 0.021, 0.9343], ["C", "2a", 0.3274, 0.9218, 0.5206], ["C", "2a", 0.3424, 0.7705, 0.3506], ["C", "2a", 0.3599, 0.6857, 0.2616], ["C", "2a", 0.3687, 0.9247, -0.0021], ["C", "2a", 0.4701, 0.3463, 0.5984], ["C", "2a", 0.4791, 0.425, 0.5149], ["H", "2a", -0.0086, 0.8374, 0.4993], ["H", "2a", 0.0009, 0.7134, 0.3454], ["H", "2a", 0.059, 0.1436, 0.0259], ["H", "2a", 0.0822, 0.9405, 0.6807], ["H", "2a", 0.1642, 0.4427, 0.1251], ["H", "2a", 0.2962, 0.3306, 0.3205], ["H", "2a", 0.2756, 0.0226, 0.8641], ["H", "2a", 0.2945, 0.5951, 0.0636], ["H", "2a", 0.3241, 0.9812, 0.5868], ["H", "2a", 0.3443, 0.4881, 0.8306], ["H", "2a", 0.3502, 0.0517, 0.245], ["H", "2a", 0.3414, 0.9237, 0.0684], ["H", "2a", 0.3202, 0.347, 0.6266], ["H", "2a", 0.3359, 0.4903, 0.4774], ["H", "2a", 0.3991, 0.7739, 0.7569], ["H", "2a", 0.4992, 0.8426, 0.9823], ["O", "2a", 0.0977, 0.309, 0.9198], ["O", "2a", 0.4764, 0.0955, 0.7431]], "relaxed_in": "r²SCAN+rVV10", "before_relaxation": {"source": "a measured one from the Crystallography Open Database", "space_group": "P2_1", "cell": {"a": 6.309, "b": 7.753, "c": 15.117, "beta": 100.74}, "sites": [["C", "2a", 0.0073, 0, 0.2065], ["C", "2a", 0.0397, 0.8344, 0.1627], ["C", "2a", 0.0554, 0.8117, 0.7107], ["C", "2a", 0.058, 0.1361, 0.9506], ["C", "2a", 0.1428, 0.8399, 0.4678], ["C", "2a", 0.1487, 0.7686, 0.384], ["C", "2a", 0.152, 0.2542, 0.2884], ["C", "2a", 0.1601, 0.5818, 0.105], ["C", "2a", 0.1831, 0.0998, 0.2464], ["C", "2a", 0.1846, 0.7052, 0.1839], ["C", "2a", 0.2004, 0.5601, 0.7932], ["C", "2a", 0.2315, 0.7158, 0.7517], ["C", "2a", 0.2433, 0.0271, 0.9367], ["C", "2a", 0.3252, 0.9174, 0.5168], ["C", "2a", 0.3397, 0.7692, 0.3502], ["C", "2a", 0.3566, 0.6865, 0.2621], ["C", "2a", 0.3669, 0.9412, 0.0014], ["C", "2a", 0.4762, 0.3439, 0.5993], ["C", "2a", 0.485, 0.421, 0.5173], ["H", "2a", 0.0136, 0.8355, 0.4914], ["H", "2a", 0.022, 0.719, 0.3496], ["H", "2a", 0.0497, 0.1398, 0.0159], ["H", "2a", 0.0769, 0.9173, 0.6818], ["H", "2a", 0.1573, 0.4603, 0.125], ["H", "2a", 0.2726, 0.3204, 0.3165], ["H", "2a", 0.2739, 0.0191, 0.8776], ["H", "2a", 0.2777, 0.5966, 0.0705], ["H", "2a", 0.3206, 0.9679, 0.5737], ["H", "2a", 0.3215, 0.4945, 0.8214], ["H", "2a", 0.3254, 0.0617, 0.2447], ["H", "2a", 0.3402, 0.9467, 0.0611], ["H", "2a", 0.3443, 0.342, 0.621], ["H", "2a", 0.3608, 0.4765, 0.4843], ["H", "2a", 0.3735, 0.7563, 0.7516], ["H", "2a", 0.483, 0.8736, 0.9885], ["O", "2a", 0.0946, 0.3121, 0.9178], ["O", "2a", 0.4835, 0.0974, 0.7432]]}}, "values": {"formation_energy_eV_per_atom": -0.065, "energy_above_hull_meV_per_atom": 213, "cohesive_energy_eV_per_atom": 5.19, "band_gap_eV": 2.87, "gap_is_direct": true, "least_direct_gap_eV": 2.87, "density_g_per_cm3": 1.32, "volume_Å3_per_atom": 9.38, "magnetic_order": "none", "covalent_groups_of_non_metals_per_formula_unit": {"C19H16O2": 1}, "dimensions_of_bonding": 0, "is_polar": true, "nearest_neighbours_Å": {"C–H": 1.08, "C–O": 1.24, "C–C": 1.33}, "neighbours": {"C1, C10 and C15": "3 C at 1.37 to 1.51 Å", "C2 and C16": "1 O at 1.24 to 1.34 Å and 2 C at 1.37 to 1.49 Å", "C3, C5, C6, C7, C9, C11, C12, C14, C18 and C19": "1 H at 1.08 to 1.09 Å and 2 C at 1.39 to 1.40 Å (C–C–C 120°)", "C4": "1 H at 1.09 Å, 1 O at 1.48 Å and 2 C at 1.49 and 1.54 Å", "C8": "2 H at 1.09 Å (108° apart) and 2 C at 1.51 and 1.54 Å (C–C–C 102°)", "C13": "1 H at 1.09 Å and 2 C at 1.33 and 1.49 Å (C–C–C 124°)", "C17": "2 H at 1.08 and 1.09 Å (117° apart) and 1 C at 1.33 Å", "H1, H2, H3, H4, H5, H6, H7, H8, H9, H10, H11, H12, H13, H14, H15 and H16": "1 C at 1.08 to 1.09 Å", "O1": "2 C at 1.34 and 1.48 Å (108° apart)", "O2": "1 C at 1.24 Å"}, "lowest_mixture_of_other_formulas": [{"formula": "C", "share_of_atoms": 0.432}, {"formula": "CH4", "space_group": "I-43m", "share_of_atoms": 0.405, "formation_energy_eV_per_atom": -0.258, "structure_is_from": "the Materials Project"}, {"formula": "H2O", "space_group": "R-3", "share_of_atoms": 0.162, "formation_energy_eV_per_atom": -1.067, "structure_is_from": "the Materials Project"}], "energy_above_that_mixture_meV_per_atom": 213}, "measured": ["Measured at 100 K: a = 6.309 Å, b = 7.753 Å, c = 15.117 Å and β = 100.74° (Lin et al., Chem. Sci., 2015; COD 1529509). The relaxed volume is 4.5% smaller. In the measured cell, the relaxed fractional coordinates put every atom but H within 0.14 Å of its measured place, and every H within 0.29 Å. A measured place of H is often rough, above all where it was found with X-rays, which hardly see H and put it too near the atom that it is bonded to."], "notes_on_the_results": {"notes": ["DFT reaches this structure both by itself and after a learned potential has taken the relaxation's first steps. No distortion of lower symmetry was looked for, except any that an order of spins or orbitals brings, so the crystal may be unstable against one.", "The strongest bonds, judged by their lengths, form separate C₁₉H₁₆O₂ groups, and the shortest contact between those is H–H at 2.18 Å. Between atoms other than H it is C–O at 3.26 Å.", "No moments survive from a start with parallel spins.", "The band gap is direct, at a point near k = (0.27, 0, −0.59). The valence bands are as high at the zone-boundary point k = (0.5, 0, −0.5), to within 0.01 eV. The conduction bands are as low at the zone-boundary point k = (0, 0, 0.5), to within 0.01 eV. Here k is in the reciprocal axes of the conventional cell."]}, "run_times": {"relaxation_and_ground_state": ["The learned potential PET-MAD, first guess at the structure, which DFT may not use (74 atoms): 56 s on 4 vCPUs (AMD EPYC).", "r²SCAN+rVV10 single point, 2 runs (74 atoms, spin-polarised): 30 s (12 k-points) and 39 s (16 k-points) on 16 vCPUs (Intel Xeon).", "r²SCAN+rVV10 relaxation, 3 runs (74 atoms): from 41 s (12 k-points, 12 steps) to 48 s (60 k-points, 2 steps) on 16 vCPUs (Intel Xeon), summing to 2.3 min.", "r²SCAN+rVV10 single point with band energies, 2 runs (74 atoms, 16 k-points): 34 s (bands at 27 k-points) and 47 s (bands at 52 k-points) on 16 vCPUs (Intel Xeon).", "Together these used 80 vCPU-minutes."]}}